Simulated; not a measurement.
{"formula": "Sc2NiPd", "space_group": "P4/mmm", "property": "relaxed structure and formation energy", "method": {"name": "r²SCAN", "program": "dft", "known_error": "On alloys and other crystals with few anions or none in our tests, it missed measured formation enthalpies by 0.05 eV per atom and volumes by 1.5% on average. Its competing phases and elements may have used any of our builds. Put on one zero, their energies agreed within 0.13 meV per atom in nine of ten, but about one magnetic run in fifty ended in another state."}, "notes": ["A learned potential took the relaxation's first steps, and DFT finished it. No distortion of lower symmetry was looked for, except any that an order of spins or orbitals brings, so the crystal may be unstable against one.", "The hull is built from a list of measured and predicted phases of these elements, in the same method. Most of those were relaxed by a learned potential and then loosely by DFT, which in a few left the potential's cell as it was.", "In our tests the cohesive energies of 22 transition metals missed by 0.4 eV per atom on average, and a compound carries its elements' errors in proportion.", "The states at the Fermi level are averaged over about 0.1 eV.", "The formation energy is relative to hcp Sc (ferromagnetic in r²SCAN, unlike the real metal; the moments lower that metal by about 40 meV per Sc atom), ferromagnetic fcc Ni and fcc Pd (ferromagnetic in r²SCAN, unlike the real metal; the moments lower that metal by about 10 meV per Pd atom)."], "values": {"formation_energy_eV_per_atom": -0.667, "energy_above_hull_meV_per_atom": 20, "cohesive_energy_eV_per_atom": 4.87, "band_gap_eV": 0.0, "states_at_fermi_level_per_eV_per_atom": 0.63, "unenhanced_sommerfeld_coefficient_mJ_per_K2_per_mol_of_atoms": 1.48, "density_g_per_cm3": 6.3, "volume_Å3_per_atom": 16.82, "magnetic_order": "none", "dimensions_of_bonding": 3, "is_polar": false, "nearest_neighbours_Å": {"Sc–Ni": 2.8, "Sc–Pd": 2.8}, "neighbours": {"Sc": "4 Ni at 2.80 Å, 4 Pd at 2.80 Å and 6 Sc at 3.23 Å", "Ni": "8 Sc at 2.80 Å, 4 Pd at 3.23 Å and 2 Ni at 3.23 Å", "Pd": "8 Sc at 2.80 Å, 4 Ni at 3.23 Å and 2 Pd at 3.23 Å"}, "lowest_mixture_of_other_formulas": [{"formula": "ScNi", "space_group": "Pm-3m", "share_of_atoms": 0.5, "formation_energy_eV_per_atom": -0.466, "structure_is_from": "the Materials Project"}, {"formula": "ScPd", "space_group": "Pm-3m", "share_of_atoms": 0.5, "formation_energy_eV_per_atom": -0.908, "structure_is_from": "the Materials Project"}], "energy_above_that_mixture_meV_per_atom": 20}, "structure": {"cell": {"a": 4.561, "c": 3.233}, "sites": [["Sc", "2e", 0, 0.5, 0.5], ["Ni", "1a", 0, 0, 0], ["Pd", "1c", 0.5, 0.5, 0]], "relaxed_in": "r²SCAN", "before_relaxation": {"source": "a calculated one from the Alexandria database", "space_group": "P4/mmm", "cell": {"a": 4.636, "c": 3.193}, "sites": [["Sc", "2e", 0, 0.5, 0.5], ["Ni", "1a", 0, 0, 0], ["Pd", "1c", 0.5, 0.5, 0]]}}, "notes_on_the_results": {"notes": ["Another structure of this formula, one from Alexandria in space group P4/mmm too but with its atoms arranged differently, lies 19 meV per atom below the crystal. That structure has a formation energy of −0.686 eV per atom and 16.7 Å³ per atom, and is listed with 4 atoms in its primitive cell. On its own mesh of k-points, that structure's gap is zero in r²SCAN.", "No lower state came from starting with parallel or opposed spins."]}, "run_times": {"relaxation_and_ground_state": ["The learned potential PET-OMat, first guess at the structure, which DFT may not use (4 atoms): 9 s on 4 vCPUs (AMD EPYC).", "r²SCAN single point, 10 runs: from 6 s (4 atoms, 448 k-points, light settings) to 24 s (8 atoms, 256 k-points, spin-polarised, light settings) on 4 vCPUs (AMD EPYC), summing to 2.0 min.", "r²SCAN relaxation (4 atoms, 512 k-points, 4 steps): 10 s on 4 vCPUs (AMD EPYC).", "r²SCAN relaxation (4 atoms, 3,146 k-points, 4 steps): 12 s on 16 vCPUs (AMD EPYC).", "r²SCAN single point with band energies (4 atoms, 648 k-points, bands at 273 k-points): 12 s on 4 vCPUs (AMD EPYC).", "Together these used 13 vCPU-minutes."]}}